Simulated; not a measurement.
{"formula": "MgZn3Se4", "space_group": "P-43m", "property": "spin–orbit splittings at the band edges", "method": {"name": "r²SCAN with spin–orbit coupling", "program": "dft", "known_error": "In our tests on 11 semiconductors with no atom heavier than tellurium, r²SCAN's split-off energies were typically 5% under the measured ones (in Carrier and Wei, arXiv:cond-mat/0403409), while its gaps are usually too narrow, and its spin splittings have had only one test against measurement (Sakano et al., arXiv:1205.3005)."}, "notes": ["The bands, and so the gap, were made self-consistent with spin–orbit coupling, with no atom moved.", "The remaining notes are on the crystal's structure and ground state.", "The gap in r²SCAN is typically 20 to 30% too narrow, by our tests."], "structure": {"cell": {"a": 5.738}, "sites": [["Mg", "1a", 0, 0, 0], ["Zn", "3c", 0, 0.5, 0.5], ["Se", "4e", 0.2562, 0.2562, 0.2562]], "relaxed_in": "r²SCAN", "starting_structure": "an ordered model of a disordered alloy, made by putting other elements into a structure from the Materials Project or the Crystallography Open Database and relaxing it with the learned potential PET-OMat"}, "values": {"r²SCAN_gap_without_the_coupling_eV": 2.13, "r²SCAN_gap_with_the_coupling_eV": 2.01, "valence_top_at": "Γ", "conduction_bottom_at": "Γ", "valence_split_off_energy_eV": 0.37, "valence_spin_splitting_meV": 0, "conduction_spin_splitting_meV": 0, "conduction_spin_splitting_coefficient_α_eV_Å": "under 0.05"}, "ground_state": {"method": "r²SCAN", "program": "dft", "energy_above_hull_meV_per_atom": 14, "magnetic_order": "none"}, "notes_on_the_results": {"notes": ["Without the coupling, the valence edge at Γ is a threefold level. With it, the edge there is fourfold, counting spins, and a twofold level lies 371 meV lower, which is the split-off energy.", "Without the coupling, the conduction edge isn't a threefold level that lies clear of the other bands, so it gets no split-off energy.", "Spins at the valence edge: the band's two branches lie within 1 meV of each other. At Γ the level is fourfold, or nearly, so no one linear coefficient describes it.", "Spins at the conduction edge: the band's two branches lie within 1 meV of each other. Near Γ they have no splitting that is linear in k, or one with a coefficient under 0.05 eV Å."]}, "run_times": {"this_property": ["r²SCAN+SOC single point with band energies (8 atoms, 54 k-points, with a search for the band edges over many further k-points): 19 s on 16 vCPUs (AMD EPYC)."]}}